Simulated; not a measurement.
{"formula": "Cs(NH3)NH2", "space_group": "Pnma", "property": "effective masses", "method": {"name": "r²SCAN without spin–orbit coupling or phonons, as the bare bands' conductivity masses, averaged over each edge's carriers at 300 K", "program": "The DFT code and BoltzTraP2 26.3.1", "known_error": "We have no test on bands as narrow as its holes', whose masses depend strongly on the functional, and whose real carriers often hop as small polarons, while in our tests the electrons' masses of 12 semiconductors were 8% off HSE06's."}, "notes": ["A carrier's mass is the harmonic mean over directions.", "The distance to the next band is the least at one k-point, among the states within 0.1 eV of the edge.", "Coordinates of k are in the reciprocal axes of the conventional cell.", "The remaining notes are on the crystal's structure and ground state.", "The gap in r²SCAN is typically 20 to 30% too narrow, by our tests."], "caution": "The crystal's structure or ground state is in some doubt; see the notes after the results.", "structure": {"cell": {"a": 7.167, "b": 5.336, "c": 9.915}, "sites": [["Cs", "4c", 0.2205, 0.25, 0.071], ["N", "4c", 0.1426, 0.25, 0.376], ["N", "4c", 0.4945, 0.25, 0.7398], ["H", "4c", 0.1252, 0.25, 0.4784], ["H", "4c", 0.1362, 0.25, 0.756], ["H", "4c", 0.2849, 0.25, 0.3667], ["H", "8d", 0.0488, 0.5933, 0.2928]], "relaxed_in": "r²SCAN", "starting_structure": "a calculated one from the Materials Project"}, "values": {"electron_mass_mₑ": 0.42, "electron_masses_by_direction_mₑ": {"along b": 0.39, "along a": 0.42, "along c": 0.47}, "electron_density_of_states_mass_mₑ": 0.42, "effective_density_of_conduction_states_at_300_K_per_cm3": 6.8e+18, "conduction_bottom_at": "Γ", "distance_to_the_next_conduction_band_eV": 0.89, "hole_mass_mₑ": 8.0, "hole_masses_by_direction_mₑ": {"along b": 4.1, "along c": 11, "along a": 24}, "hole_density_of_states_mass_mₑ": 14, "effective_density_of_valence_states_at_300_K_per_cm3": 1.3e+21, "valence_top_at": "near k = (0.3, 0, 0)", "distance_to_the_next_valence_band_eV": 0.0}, "ground_state": {"method": "r²SCAN", "program": "dft", "energy_above_hull_meV_per_atom": 0, "magnetic_order": "none"}, "notes_on_the_results": {"notes": ["The remaining notes are on the crystal's structure and ground state.", "Learned potentials relaxed some other structures of this formula and put them higher, and DFT didn't calculate them, so one may still be lower."]}, "run_times": {"this_property": ["r²SCAN single point with band energies, 6 runs (32 atoms, 36 k-points): from 6 s (bands at 36 k-points) to 17 s (bands at 320 k-points) on 16 vCPUs (AMD EPYC), summing to 66 s.", "BoltzTraP2, band interpolation and Boltzmann transport (32 atoms, 5 bands, 466 irreducible k-points): 9 s on 4 vCPUs (Intel Xeon).", "Together these used 18 vCPU-minutes."]}}